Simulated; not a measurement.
{"material": "amorphous SiO₂/largely crystalline HfO₂ with an oxide layer of 75% Ta and 25% Dy", "family": "dipole layers between amorphous silica and largely crystalline hafnia", "design": {"dopant": "Dy", "codopant": "Ta", "share": 75}, "added_cations_1e14_per_cm2": {"Dy": 1.81, "Ta": 5.44}, "method": "Learned potentials made this structure. NEP89 quenched the two films, and PET-MAD relaxed them, and then, with every mass set to 25 u, melted the middle of the stack at 5000 K, held it at 3200 K for 4.5 ps, cooled it to 1400 K in 9 ps and then to 100 K, and relaxed it. r²SCAN in our DFT code at 500 eV (PAW, Γ point, dipole correction) then relaxed it for up to 12 steps, towards 0.12 eV/Å. Atoms tagged 0 stayed where the potentials put them, and those tagged 2 moved as one body. The undoped stacks' and crystalline oxides' values were calculated beforehand in our DFT code, with the same PAW files. A threshold shift is the vacuum step of a blank, which is the same stack with a layer of HfO₂, less this stack's. The learned potential is poor for open 4f shells, so it melted Y in place of Dy, and only the DFT relaxation tells the two apart. There Dy is trivalent, with its 4f electrons held in the core, so their levels are left out of the gap.", "check_against_measurements": "This method missed its check: for six elements, differences between mean shifts were 0.32 V off, where 0.25 was allowed and predicting no change gives 0.44. That supports a large change's direction, and not its size. The other quantities are unchecked. Measured with Dy alone, in other stacks: about −0.25 V from a 1 nm cap, of which an unknown share reached the interface (Van Elshocht et al., Journal of Vacuum Science and Technology B 27, 209, 2009).", "limits": "There is no silicon channel, gate metal or fixed charge, and the layer was put at the interface by hand. The potentials have no explicit long-range electrostatics. PET-MAD's energies favour large dipoles more than r²SCAN's do, so it probably exaggerates differences between layers. The slab's free faces can set its gap. The melt's height is fixed by an assumed volume for each oxide, which the added thickness mostly repeats.", "note": "This is one small glass. Its step scatters from glass to glass by 0.6 to 1.2 V, depending on the layer, so only the mean of many is a prediction. A state's shares are as our DFT code divides it among the atoms, and another division would give other shares.", "caution": "Some of these results are doubtful; see the notes after them.", "zero_of_the_shifts": "The blank only adds HfO₂ to HfO₂, which should shift nothing, yet its vacuum step lies 0.26 ± 0.05 V from that of the stack with no layer, for an unknown cause. So the zero of these shifts is unsure by about that much, and those from the blank were mostly more negative than the measured ones. This layer's mean shift is negative from the blank and positive from the stack with no layer, so the calculation doesn't show which way it moves a threshold.", "threshold_shift_of_all_cells_V": {"mean": -0.129, "standard_error": 0.079, "cells": 127, "mean_from_the_stack_with_no_layer": 0.136}, "r2SCAN": {"vacuum_step_hafnia_less_silica_eV": -0.238, "slab_gap_eV": 3.634, "highest_filled_state_shares": {"O": 0.96, "Si": 0.0, "Hf": 0.03, "Ta": 0.01, "Dy": 0.0}, "lowest_empty_state_shares": {"O": 0.34, "Si": 0.01, "Hf": 0.04, "Ta": 0.61, "Dy": 0.0}, "threshold_shift_V": -1.591, "largest_force_left_eV_per_angstrom": 0.812, "dopants": {"Dy": {"effective_coordination_number": 4.74, "oxygen_bond_angstrom": 2.251, "share_of_its_oxygens_on_Si": 0.4, "share_of_its_oxygens_on_Hf": 0.3}, "Ta": {"effective_coordination_number": 4.92, "oxygen_bond_angstrom": 1.929, "share_of_its_oxygens_on_Si": 0.12, "share_of_its_oxygens_on_Hf": 0.56}}, "Si_O_Si_bridges": 45, "oxygens_on_one_Si": 6, "O_O_bonds": 0}, "structure_from_the_learned_potentials": {"cell_angstrom": [10.5, 10.5, 30.0], "elements": "O O Si O O Si O O O O Si Si O Si O O Si Si Si O Si O O O Si Si O O O O Si Si O O O O Si O O O O O Si O Si Si O Si O O O O Si O O O O O O O O Si O Si Si Si O O Si O O O O O Hf O O O O O O Hf Hf Hf Hf O Hf Hf O O O O O O O Hf O Hf O O O O O O Hf O Hf Hf O O Hf O Hf O O O O O Hf Hf Hf O O Hf O O O Hf O O O Hf Hf O O Hf O O O O Hf Hf O O O Ta O O Ta O O Ta O O Dy O O O O O O Ta Ta O Ta Dy O O O O", "tags": "10011100110111100111001010010100011010000001010000110001011001111111010121122121211112211111222221211221122211222122111111112222111221221211222211111111111111111111111111", "positions_angstrom": [[10.271, 5.638, 10.203], [4.109, 6.675, 7.589], [1.584, 4.051, 8.112], [9.317, 9.442, 12.4], [7.543, 5.392, 10.906], [1.391, 5.602, 10.446], [2.352, 7.379, 5.836], [8.678, 5.124, 7.729], [3.461, 1.794, 10.483], [8.793, 3.222, 9.78], [1.629, 8.667, 6.556], [9.082, 5.454, 11.345], [0.968, 7.647, 13.119], [1.857, 8.462, 9.772], [6.764, 10.037, 12.594], [1.655, 8.47, 8.182], [7.398, 9.168, 8.645], [1.742, 6.219, 13.368], [8.069, 10.229, 11.649], [2.786, 2.463, 14.462], [3.836, 0.393, 6.414], [2.869, 3.189, 7.644], [3.337, 6.502, 13.481], [0.127, 3.354, 7.948], [4.818, 5.829, 13.234], [7.943, 5.652, 6.365], [7.91, 9.407, 5.545], [0.522, 8.632, 10.697], [6.96, 10.434, 7.725], [2.272, 6.926, 10.153], [5.672, 6.67, 8.009], [6.789, 10.482, 6.104], [5.194, 10.15, 5.864], [2.984, 9.618, 10.044], [4.369, 9.876, 13.922], [5.534, 3.272, 6.77], [10.27, 8.169, 12.083], [0.074, 8.82, 6.068], [6.182, 8.06, 8.704], [6.534, 6.389, 6.677], [7.602, 4.289, 5.493], [2.514, 9.981, 6.162], [3.943, 3.288, 6.415], [5.41, 0.522, 10.197], [9.007, 8.393, 6.271], [5.596, 0.293, 13.457], [3.984, 0.674, 8.019], [2.973, 6.073, 6.583], [8.116, 2.613, 7.396], [3.692, 1.853, 5.66], [0.377, 2.153, 11.276], [1.938, 4.331, 9.666], [9.042, 3.619, 8.244], [3.614, 4.779, 5.76], [7.008, 1.477, 5.46], [5.03, 5.51, 11.646], [8.846, 6.849, 5.718], [1.605, 5.235, 12.026], [9.351, 4.004, 12.13], [8.65, 8.45, 7.869], [5.913, 5.393, 8.977], [3.859, 0.427, 9.606], [8.358, 1.344, 11.558], [9.354, 2.573, 11.162], [5.038, 1.918, 11.023], [6.052, 4.89, 10.523], [9.28, 6.86, 12.129], [5.794, 3.279, 10.576], [7.038, 2.917, 6.23], [7.873, 9.592, 10.149], [1.665, 5.462, 7.334], [5.173, 1.642, 12.601], [0.477, 6.074, 24.534], [8.664, 5.488, 18.507], [2.508, 4.353, 20.404], [8.117, 7.816, 22.525], [5.397, 0.82, 22.72], [6.705, 9.638, 20.494], [8.162, 2.564, 24.48], [1.537, 9.595, 20.909], [0.472, 2.574, 24.539], [5.127, 2.67, 19.047], [2.653, 7.868, 20.418], [0.024, 6.361, 18.998], [5.27, 6.11, 19.237], [0.47, 9.577, 24.54], [6.87, 4.315, 24.107], [7.891, 7.789, 20.377], [9.375, 0.662, 18.985], [7.107, 8.944, 15.815], [9.209, 9.572, 20.964], [1.423, 10.213, 15.884], [8.118, 4.313, 22.522], [8.162, 9.56, 24.485], [5.397, 4.32, 22.717], [1.619, 7.826, 24.111], [0.147, 0.822, 22.723], [2.695, 0.823, 20.45], [2.867, 7.831, 22.524], [3.994, 2.61, 20.819], [1.357, 0.676, 18.901], [8.117, 0.812, 22.527], [5.397, 7.823, 22.719], [8.738, 3.146, 18.593], [0.832, 4.607, 16.472], [0.145, 7.825, 22.724], [4.282, 2.571, 23.006], [6.868, 7.816, 24.11], [3.927, 4.405, 18.979], [0.544, 2.415, 16.969], [1.617, 0.825, 24.114], [8.167, 6.06, 24.48], [9.533, 2.569, 23.008], [9.305, 2.584, 20.878], [5.721, 2.568, 24.534], [2.913, 9.576, 24.484], [10.468, 1.759, 14.226], [1.509, 2.578, 20.572], [7.992, 4.329, 20.244], [0.11, 9.589, 19.47], [0.094, 2.37, 19.102], [0.898, 4.325, 18.728], [1.314, 8.053, 18.892], [7.911, 0.896, 20.351], [2.868, 4.323, 22.521], [2.918, 6.075, 24.475], [2.915, 2.578, 24.483], [9.535, 6.069, 23.008], [1.144, 5.137, 14.41], [9.37, 4.274, 15.97], [4.033, 6.156, 20.85], [9.531, 9.572, 23.011], [6.866, 0.815, 24.111], [6.45, 7.839, 18.812], [5.724, 6.069, 24.531], [4.285, 6.072, 23.002], [6.717, 6.013, 20.599], [0.147, 4.32, 22.723], [9.277, 6.058, 20.853], [9.289, 8.051, 18.972], [1.622, 4.322, 24.109], [4.28, 9.572, 23.01], [5.72, 9.568, 24.538], [2.868, 0.829, 22.528], [1.51, 6.116, 20.502], [6.258, 7.325, 15.556], [6.724, 0.644, 18.523], [6.905, 5.759, 16.367], [5.296, 9.537, 19.116], [6.699, 2.56, 20.406], [7.244, 2.466, 16.594], [3.971, 3.411, 15.489], [6.2, 0.91, 14.845], [0.482, 6.355, 17.05], [3.512, 9.443, 15.806], [5.989, 6.852, 13.722], [4.652, 2.478, 16.951], [8.857, 0.288, 16.283], [4.203, 0.762, 19.087], [4.522, 7.488, 16.048], [2.886, 4.559, 16.364], [7.941, 4.193, 17.122], [6.954, 0.499, 16.535], [4.92, 4.505, 14.193], [0.074, 0.967, 15.851], [1.152, 3.081, 13.028], [6.382, 4.367, 18.638], [4.086, 9.527, 20.815], [5.182, 9.969, 17.119], [4.048, 7.943, 18.881]]}, "structure_after_r2SCAN": {"cell_angstrom": [10.5, 10.5, 30.0], "elements": "O O Si O O Si O O O O Si Si O Si O O Si Si Si O Si O O O Si Si O O O O Si Si O O O O Si O O O O O Si O Si Si O Si O O O O Si O O O O O O O O Si O Si Si Si O O Si O O O O O Hf O O O O O O Hf Hf Hf Hf O Hf Hf O O O O O O O Hf O Hf O O O O O O Hf O Hf Hf O O Hf O Hf O O O O O Hf Hf Hf O O Hf O O O Hf O O O Hf Hf O O Hf O O O O Hf Hf O O O Ta O O Ta O O Ta O O Dy O O O O O O Ta Ta O Ta Dy O O O O", "tags": "10011100110111100111001010010100011010000001010000110001011001111111010121122121211112211111222221211221122211222122111111112222111221221211222211111111111111111111111111", "positions_angstrom": [[10.314, 5.746, 10.136], [4.109, 6.675, 7.589], [1.584, 4.051, 8.112], [9.324, 9.557, 12.356], [7.608, 5.414, 10.859], [1.431, 5.716, 10.368], [2.352, 7.379, 5.836], [8.678, 5.124, 7.729], [3.429, 1.879, 10.441], [8.843, 3.273, 9.788], [1.629, 8.667, 6.556], [9.142, 5.553, 11.3], [1.014, 7.88, 12.968], [1.872, 8.56, 9.756], [6.84, 10.283, 12.651], [1.655, 8.47, 8.182], [7.398, 9.168, 8.645], [1.869, 6.518, 13.198], [8.091, 10.364, 11.627], [3.067, 3.012, 14.422], [3.836, 0.393, 6.414], [2.869, 3.189, 7.644], [3.432, 6.889, 13.298], [0.127, 3.354, 7.948], [4.972, 6.365, 13.1], [7.943, 5.652, 6.365], [7.91, 9.407, 5.545], [0.49, 8.752, 10.585], [6.96, 10.434, 7.725], [2.324, 7.039, 10.12], [5.672, 6.67, 8.009], [6.789, 10.482, 6.104], [5.194, 10.15, 5.864], [3.009, 9.692, 10.046], [4.93, 9.874, 14.485], [5.534, 3.272, 6.77], [10.268, 8.308, 11.992], [0.074, 8.82, 6.068], [6.182, 8.06, 8.704], [6.534, 6.389, 6.677], [7.602, 4.289, 5.493], [2.514, 9.981, 6.162], [3.943, 3.288, 6.415], [5.423, 0.665, 10.197], [9.007, 8.393, 6.271], [5.746, 0.515, 13.634], [3.984, 0.674, 8.019], [2.973, 6.073, 6.583], [8.116, 2.613, 7.396], [3.692, 1.853, 5.66], [0.506, 2.308, 11.296], [1.963, 4.402, 9.646], [9.042, 3.619, 8.244], [3.614, 4.779, 5.76], [7.008, 1.477, 5.46], [5.143, 5.89, 11.548], [8.846, 6.849, 5.718], [1.705, 5.431, 11.942], [9.454, 4.134, 12.102], [8.65, 8.45, 7.869], [5.913, 5.393, 8.977], [3.877, 0.505, 9.607], [8.468, 1.45, 11.525], [9.476, 2.683, 11.179], [4.963, 1.997, 11.09], [6.073, 5.008, 10.553], [9.316, 6.977, 12.052], [5.694, 3.424, 10.8], [7.038, 2.917, 6.23], [7.836, 9.651, 10.15], [1.665, 5.462, 7.334], [4.906, 1.542, 12.633], [0.759, 7.282, 24.339], [8.995, 6.586, 18.229], [2.772, 5.537, 20.22], [8.399, 9.024, 22.33], [5.679, 2.028, 22.525], [7.019, 10.856, 20.431], [8.444, 3.772, 24.285], [1.816, 10.754, 20.71], [0.754, 3.782, 24.344], [5.395, 3.894, 18.893], [2.915, 9.042, 20.23], [0.31, 7.519, 18.694], [5.504, 7.314, 18.85], [0.752, 10.785, 24.345], [7.152, 5.523, 23.912], [8.169, 8.944, 20.204], [9.684, 1.81, 18.777], [7.331, 9.8, 15.702], [9.516, 10.758, 20.762], [1.658, 10.966, 16.218], [8.4, 5.521, 22.327], [8.444, 10.769, 24.29], [5.679, 5.528, 22.522], [1.901, 9.034, 23.916], [0.429, 2.03, 22.528], [2.973, 2.018, 20.286], [3.149, 9.039, 22.329], [4.258, 3.845, 20.648], [1.657, 1.858, 18.758], [8.399, 2.02, 22.332], [5.679, 9.031, 22.524], [8.959, 4.241, 18.393], [1.091, 5.505, 16.351], [0.427, 9.033, 22.529], [4.564, 3.779, 22.811], [7.15, 9.024, 23.915], [4.16, 5.58, 18.766], [0.766, 3.393, 16.829], [1.899, 2.033, 23.919], [8.449, 7.268, 24.285], [9.815, 3.778, 22.814], [9.586, 3.766, 20.681], [6.003, 3.776, 24.339], [3.195, 10.784, 24.29], [10.701, 2.163, 14.281], [1.786, 3.756, 20.437], [8.279, 5.543, 19.99], [0.402, 10.738, 19.271], [0.362, 3.527, 18.968], [1.163, 5.424, 18.564], [1.623, 9.232, 18.615], [8.218, 2.088, 20.163], [3.15, 5.531, 22.326], [3.2, 7.283, 24.28], [3.197, 3.786, 24.288], [9.817, 7.277, 22.813], [1.327, 5.475, 14.276], [9.672, 5.289, 15.798], [4.327, 7.416, 20.559], [9.813, 10.78, 22.816], [7.148, 2.023, 23.916], [6.675, 9.075, 18.739], [6.006, 7.277, 24.336], [4.567, 7.28, 22.808], [6.977, 7.146, 20.251], [0.429, 5.528, 22.528], [9.532, 7.237, 20.631], [9.57, 9.192, 18.785], [1.904, 5.531, 23.914], [4.562, 10.78, 22.815], [6.002, 10.776, 24.343], [3.15, 2.037, 22.333], [1.764, 7.302, 20.251], [6.407, 8.268, 15.312], [7.037, 1.719, 18.388], [7.363, 6.801, 15.924], [5.624, 10.778, 19.049], [6.984, 3.762, 20.176], [7.58, 3.416, 16.308], [4.213, 4.093, 15.38], [6.398, 1.639, 14.649], [0.964, 7.368, 16.802], [3.677, 9.906, 16.487], [5.966, 7.55, 13.539], [5.036, 3.392, 16.868], [9.055, 1.095, 16.309], [4.519, 1.977, 18.994], [5.046, 8.025, 16.598], [3.157, 5.345, 16.147], [8.202, 5.215, 16.864], [7.186, 1.489, 16.387], [5.219, 5.073, 14.074], [0.329, 1.72, 16.019], [1.371, 3.326, 12.994], [6.617, 5.549, 18.279], [4.371, 10.704, 20.674], [5.453, 11.008, 17.049], [4.21, 9.324, 18.625]]}, "notes_on_the_results": {"known_limit": "Where our DFT code holds a lanthanide's 4f shell in the core, it uses pslibrary's PAW files with an added f projector. That projector was set by agreement with VASP, so a repeat in VASP isn't wholly independent. "}, "run_times": ["melt and quench of 2 cells with the learned potential PET-MAD, 64 runs (170 atoms): 2,599 to 6,915 s each on 4 vCPUs (AMD EPYC, Intel Xeon).", "r²SCAN relaxation in our DFT code, 128 runs (170 atoms): 125 to 1,267 s each on 16 vCPUs (AMD EPYC, Intel Xeon).", "HSE06 single point in our DFT code, 4 runs (170 atoms): 543 to 1,200 s each on 16 vCPUs (AMD EPYC, Intel Xeon)."]}